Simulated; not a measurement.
{"formula": "Sr2Cr2OSe2F2", "space_group": "I4/mmm", "property": "Bader charges", "method": {"name": "r²SCAN, with Bader's analysis of the density", "program": "our DFT code", "known_error": "In our tests on over 100 crystals, our DFT code's and VASP's mean charges of an element differed by 0.01 e in the median, and by about 0.3 e at most, in perchlorates, where our DFT code's match a calculation with all the electrons."}, "notes": ["A Bader charge is not an oxidation state: in a salt it's usually smaller, and in an alloy it also counts how the atoms share the space.", "Our own script averages the atoms' charges, and gives any maximum of the density on a bond between two like atoms of a non-metal or metalloid to those atoms.", "The remaining notes are on the crystal's structure and ground state.", "r²SCAN can choose the wrong magnetic order, or give one to a crystal that really has none.", "r²SCAN puts the magnetic metals Cr, Fe and Co too low in energy beside many of their compounds, so this crystal's energy above the hull may be too high."], "caution": "The crystal's structure or ground state is in some doubt; see the notes after the results.", "structure": {"cell": {"a": 4.075, "c": 18.973}, "sites": [["Sr", "4e", 0, 0, 0.1755], ["Cr", "4c", 0, 0.5, 0], ["O", "2a", 0, 0, 0], ["Se", "4e", 0, 0, 0.4026], ["F", "4d", 0, 0.5, 0.25]], "relaxed_in": "r²SCAN", "starting_structure": "a guess, made by putting other elements into a known structure and scaling its cell"}, "values": {"mean_charges_e": {"Sr": 1.63, "Cr": 1.25, "O": -1.39, "Se": -1.32, "F": -0.87}, "mean_basin_volumes_Å3": {"Sr": 17.0, "Cr": 10.9, "O": 12.8, "Se": 30.6, "F": 13.9}}, "ground_state": {"method": "r²SCAN", "program": "our DFT code", "energy_above_hull_meV_per_atom": 56, "magnetic_order": "antiferromagnetic"}, "notes_on_the_results": {"notes": ["The remaining notes are on the crystal's structure and ground state.", "Without a U, the gap in r²SCAN of a compound with moments on an open d shell can be several times too narrow."]}, "run_times": {"this_property": ["Our DFT code, r²SCAN single point with Bader charges (9 atoms, 243 k-points, spin-polarised): 45 s on 4 vCPUs (AMD EPYC)."]}}